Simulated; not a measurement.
{"step": "N2H4* → NH2NH* + H*", "covered_by": "Cl*, 4 in the cell, or 4.0 a nm²", "face": "Rh(111)", "about": "Part of a network of reactions for the thermal atomic layer deposition of Rh on itself. The slab was cut from the crystal at rev-vdW-DF2's lattice (a = 3.811 Å), and is 6.6 Å thick, with its lowest 50% of atoms held. In rev-vdW-DF2's tests of this slab with Cl, CO and an adatom, a finer k-mesh than the energies' moved an energy of adsorption by up to 0.01 eV (0.6%), a wider cell (where the site was the same) by 0.04 eV (2.1%), and more held layers by 0.06 eV (3.0%), where the percentages are of those energies' mean size. The clean slab has no moment in rev-vdW-DF2, but r²SCAN+rVV10 has a magnetic state that is 3 meV an atom lower, which isn't used.", "method": "Plane-wave PAW DFT in our DFT code. rev-vdW-DF2 made the structures and vibrations, from starts that learned potentials proposed, and r²SCAN+rVV10, optB88-vdW and RPBE are single points on those structures. optB88-vdW is close kin to rev-vdW-DF2, so their agreement shows little. RPBE has no dispersion, so it binds large fragments too weakly, to the slab and to each other. A star marks what is adsorbed. Energies are electronic, with no zero-point energy unless they say so. PET-MAD ran with D3 dispersion. The slab is Rh64, with its lowest 32 atoms held, in a cell of 1.01 nm² by 22.5 Å, with a dipole correction. Its k-mesh is 2×2 shifted for structures and 3×3 shifted for energies, which are extrapolated from a Gaussian smearing of 0.2 eV. Each energy had a search for lower electronic states. rev-vdW-DF2's also tested for a magnet, and the other methods have spin only where it found one. In a bond or a structure the slab's atoms are marked (s) and the layer's (l), and z is from the slab's highest atom under the layer alone. Atoms count as bonded within 1.22 times the sum of their covalent radii plus 0.1 Å, and hollows of different stacking aren't told apart. Wavenumbers are with the slab held still, so by the reduced mass the stretch of a bond to one of its atoms is too low, by up to about half where that atom is much the lighter. The layer is held still too, so the stretch of a heavy atom's bond to one of its light atoms can be several times too low. The layer's copies are spectators, and whatever the equation names is added to them. Every structure has that same count, which stay whole on the slab but are arranged anew, and its energy is taken against the layer alone, as its own search arranged it, which needn't be the lowest way. What is added can squeeze the spectators into the rest of a small cell, which can cost more than on a wide face at this coverage. Only a metal atom that is added, bare or in a complex, may bond to spectators, and not if one of its ligands is their like. Any other bond to one counts as another species, and so as another step. Whether such a layer would form, or last at a process's temperature, isn't tested here. Each reactant and product is at its lowest found, in a cell of its own with the whole layer.", "the_layer_alone_in_rev-vdW-DF2": {"copies_by_their_bonds": {"Cl to 3 Rh": 4}}, "search": "The learned potential PET-MAD began 18 scans and 40 guesses with the bonds half made, tried tops in 64 further arrangements of the spectators, and refined the lowest. DFT tried 3 of its lowest paths, and a lower one may exist. Moves between sites, of the spectators too, are taken to be faster than the step.", "known_errors": ["Against 15 barriers of small molecules on Ru, Rh, Ir and NiAl, derived from measurements (three are those of functionals that match molecular beams, one of them RPBE), the mean absolute error was 0.41 eV (46% of the mean size) in rev-vdW-DF2, 0.50 (55%) in r²SCAN+rVV10, 0.35 (39%) in optB88-vdW and 0.16 (18%) in RPBE. On average rev-vdW-DF2 put the 7 from the gas 0.56 eV (77%) too low, the 5 splittings on the surface 0.29 eV (31%) too low and the 3 recombinations 0.28 eV (22%) too high. In rev-vdW-DF2, 29 differences between them of over 0.2 eV (0.87 on average) were 58% off, and 86% had the right sign. So rev-vdW-DF2 missed our pass mark (0.2 eV and 25%, with differences under 50% off and 85% right in sign). RPBE met it. Trends between faces are barely tested. No measured case had a halogen, a precursor or a large ligand, or was on Mo or a silicide.", "That check is of clean faces. Among spectators only two values were checked, water's binding among O on Ru and CO's barrier to burning among O on Rh (with 0.44 of a layer, against the measured 0.5), and the mean absolute error was 0.18 eV (20% of the mean size) in rev-vdW-DF2, 0.33 (37%) in r²SCAN+rVV10, 0.18 (21%) in optB88-vdW and 0.27 (30%) in RPBE. These are too few for a pass.", "A lower arrangement may exist. A fragment that is no step's reactant has seldom had such a start.", "Of 161 random states and tops on covered faces, a search twice as long from another seed found one lower by over 0.1 eV for 29 (18%), by 1.12 eV at most, and only a higher one for 25. It found one for 1 of the 2 that had none.", "In 14 random cases with no spin in the narrower cells, VASP's r²SCAN+rVV10 gave the saddles' heights over their two ends within 0.008 eV of this program's on average (1.0% of their mean size), and 0.04 eV at worst."], "outcome": "The top is a saddle that was converged on DFT's forces, with a negative curvature along its mode. DFT relaxations from its two sides gave the structures before and after it. Those could stop at 0.05 eV/Å, so either may be a shelf and no true minimum.", "top_above_the_reactants_eV": {"covered": {"rev-vdW-DF2": 1.04, "r²SCAN+rVV10": 1.1, "optB88-vdW": 1.11, "RPBE": 1.12, "range": "0.08 eV, 7% of their mean size (0.07 eV without RPBE)"}, "clean": {"rev-vdW-DF2": 0.83, "r²SCAN+rVV10": 0.88, "optB88-vdW": 0.86, "RPBE": 0.88}}, "top_above_the_free_molecule_eV": {"covered": {"rev-vdW-DF2": -0.59, "r²SCAN+rVV10": -0.79, "optB88-vdW": -0.54, "RPBE": 0.53, "range": "1.32 eV, 216% of their mean size (0.25 eV without RPBE)", "signs": "differ, but only by RPBE's"}, "clean": {"rev-vdW-DF2": -0.73, "r²SCAN+rVV10": -0.88, "optB88-vdW": -0.66, "RPBE": 0.28}}, "top_above_the_products_eV": {"covered": {"rev-vdW-DF2": 0.99, "r²SCAN+rVV10": 1.08, "optB88-vdW": 1.02, "RPBE": 1.0, "range": "0.09 eV, 9% of their mean size (0.09 eV without RPBE)"}, "clean": {"rev-vdW-DF2": 1.24, "r²SCAN+rVV10": 1.38, "optB88-vdW": 1.21, "RPBE": 1.16}}, "reaction_energy_eV": {"covered": {"rev-vdW-DF2": 0.04, "r²SCAN+rVV10": 0.02, "optB88-vdW": 0.09, "RPBE": 0.12, "range": "0.10 eV, of values near zero (0.07 eV without RPBE)", "signs": "too near zero to tell"}, "clean": {"rev-vdW-DF2": -0.4, "r²SCAN+rVV10": -0.5, "optB88-vdW": -0.35, "RPBE": -0.28}}, "rise_of_the_top_from_the_clean_face_eV": {"rev-vdW-DF2": 0.14, "r²SCAN+rVV10": 0.1, "optB88-vdW": 0.13, "RPBE": 0.25, "range": "0.15 eV, 97% of their mean size (0.04 eV without RPBE)", "signs": "agree"}, "rates": {"about": "By transition-state theory, at kT/h over the highest in free energy of the top and the two sides, with no tunnelling, diffusion or count of equivalent paths. Where two fragments meet, a constant is per site, and is to be multiplied by both coverages. The adsorbate's atoms vibrate harmonically on a rigid slab, with imaginary modes and those under 50 cm⁻¹ raised to that, which understates the entropy of what is loosely bound. They leave out the layer's own vibrations and the entropy of its arrangements.", "°C": [200, 300, 400], "forward": {"rev-vdW-DF2_zero_point_change_to_the_top_eV": -0.25, "rev-vdW-DF2_prefactor_over_the_top_at_300_°C_per_s": "7.3e+12", "log10_rate_constant_per_s": {"rev-vdW-DF2": [4.4, 5.9, 7.0], "r²SCAN+rVV10": [3.7, 5.4, 6.5], "optB88-vdW": [3.6, 5.3, 6.5], "RPBE": [3.5, 5.2, 6.4], "range": [0.9, 0.7, 0.6], "range_without_RPBE": [0.8, 0.6, 0.5]}}, "backward": {"rev-vdW-DF2_zero_point_change_to_the_top_eV": -0.09, "rev-vdW-DF2_prefactor_over_the_top_at_300_°C_per_s": "2.2e+13", "log10_rate_constant_per_s": {"rev-vdW-DF2": [3.7, 5.4, 6.7], "r²SCAN+rVV10": [2.8, 4.7, 6.1], "optB88-vdW": [3.4, 5.2, 6.5], "RPBE": [3.6, 5.4, 6.6], "range": [0.9, 0.7, 0.6], "range_without_RPBE": [0.9, 0.7, 0.6]}}, "from_the_gas": {"about": "Of an ideal gas that is trapped at every collision, and then either leaves or takes this step, on 15 sites a nm². It assumes a free way to where the path begins, which may be a ready hole in the layer, so the real chance may be orders of magnitude lower.", "collisions_per_site_and_s_at_10_Pa": [14000.0, 13000.0, 12000.0], "log10_chance_per_collision_if_the_way_in_is_free": {"rev-vdW-DF2": [0.0, 0.0, 0.0], "r²SCAN+rVV10": [0.0, 0.0, 0.0], "optB88-vdW": [0.0, 0.0, -0.1], "RPBE": [-8.6, -7.8, -7.2], "range": [8.6, 7.8, 7.2], "range_without_RPBE": [0.0, 0.0, 0.1]}}}, "in_rev-vdW-DF2": {"apart": {"N2H4*": "N to 1 Rh (×2)", "H*": "H to 3 Rh", "NH2NH*": "N to 2 Rh; N to 1 Rh"}, "along_the_path": {"before": {"eV_against_the_top_on_the_structures_mesh": -1.02, "parting_N4–H5_Å": 1.03, "bonded": "N to 1 Rh (×2)"}, "top": {"eV_against_the_top_on_the_structures_mesh": 0.0, "parting_N4–H5_Å": 1.54, "bonded": "N to 1 Rh (×2); H to 1 Rh"}, "after": {"eV_against_the_top_on_the_structures_mesh": -0.63, "parting_N4–H5_Å": 3.28, "bonded": "N to 1 Rh (×2); H to 3 Rh"}}, "at_the_top": {"bonds_to_the_slab_Å": {"N1–Rh(s)": [2.13], "N4–Rh(s)": [2.06], "H5–Rh(s)": [1.74]}, "own_bonds_Å": {"N1–H2": 1.03, "N1–H3": 1.03, "N1–N4": 1.44, "N4–H6": 1.03}, "bader_charge_e": 0.05, "bader_charges_e": {"N1": -0.65, "H2": 0.39, "H3": 0.4, "N4": -0.62, "H5": 0.15, "H6": 0.38}, "work_function_eV": {"the_layer_alone": 5.21, "with_it": 4.55}, "wavenumbers_cm-1": "955i 158 195 298 369 435 556 584 628 879 1008 1059 1162 1302 1538 3260 3316 3354", "to_the_nearest_spectators_Å": ["H3–Cl(l) 2.57", "H6–Cl(l) 2.88", "N4–Cl(l) 3.58"], "structure_Å": "N1 0.00 0.00 2.07; H2 -0.89 0.28 2.49; H3 0.42 -0.78 2.59; N4 0.92 1.10 1.98; H5 2.18 0.56 1.29; H6 0.68 1.84 2.66; Rh(s) -0.32 -0.61 0.05; Rh(s) 1.01 1.69 0.01; Rh(s) 2.44 -0.63 0.05; Cl(l) 2.38 -2.32 1.95; Cl(l) -1.69 3.26 1.88; Cl(l) 3.73 3.31 1.87"}}, "doubts": ["The barrier to getting through the layer from the gas has no estimate here, and may be what limits this step."], "run_times": ["a search for a fragment's layers with the learned potential PET-MAD (80 atoms): 1,320 s on 16 vCPUs (AMD EPYC).", "anneals by molecular dynamics, and relaxations with a learned potential, and not DFT (68 atoms): 90 s on one shared H100.", "relaxations with a learned potential, and not DFT (68 atoms): 1 s on one shared H100.", "rev-vdW-DF2 relaxation of a slab in our DFT code, 4 runs (68 atoms): 31 to 46 s each on 16 vCPUs (AMD EPYC).", "rev-vdW-DF2 single point on a slab in our DFT code, with a search for lower electronic states, 3 runs (68 to 74 atoms): 21 to 565 s each on 16 vCPUs (AMD EPYC, Intel Xeon).", "a search for a fragment's poses with the learned potential PET-MAD (70 atoms): 148 s on 16 vCPUs (AMD EPYC).", "a search for a step's saddles with the learned potential PET-MAD, 2 runs (70 to 74 atoms): 1,057 to 1,335 s each on 16 vCPUs (AMD EPYC, Intel Xeon).", "a search for a fragment's poses among spectators with the learned potential PET-MAD (74 atoms): 308 s on 16 vCPUs (Intel Xeon).", "rev-vdW-DF2 search for a saddle and its ends in our DFT code, with the learned potential PET-MAD choosing the steps (74 atoms): 1,412 s on 16 vCPUs (Intel Xeon).", "r²SCAN+rVV10 single point on a slab in our DFT code, with a search for lower electronic states, 2 runs (68 to 74 atoms): 103 to 118 s each on 16 vCPUs (AMD EPYC).", "optB88-vdW single point on a slab in our DFT code, with a search for lower electronic states, 2 runs (68 to 74 atoms): 36 to 60 s each on 16 vCPUs (AMD EPYC).", "RPBE single point on a slab in our DFT code, with a search for lower electronic states, 2 runs (68 to 74 atoms): 30 to 50 s each on 16 vCPUs (AMD EPYC).", "rev-vdW-DF2 force constants of an adsorbate by finite differences in our DFT code (74 atoms): 931 s on 16 vCPUs (AMD EPYC)."]}